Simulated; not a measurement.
{"formula": "Zn2MnF6", "space_group": "R3", "property": "magnetic ground state among collinear orders", "method": {"name": "r²SCAN+U (U = 1.7 eV on Mn)", "program": "dft", "known_error": "On oxides and halides with a U in our tests, it told rightly whether a magnet has a net moment or is an antiferromagnet in 158 of 184, missed measured ordered moments by 0.3 μB on average, and gave an order to 10 of 11 that really have none. Its competing phases and elements may have used one too. Put on one zero, their energies agreed within 0.13 meV per atom in nine of ten, but about one magnetic run in fifty ended in another state."}, "notes": ["The moments are spins alone, and a site's is that within a sphere whose radius is about 0.4 of its atom's shortest bond.", "A label such as F2 counts that element's sites, in the structure's order.", "In our tests on five chlorides and bromides, the gap in r²SCAN with a U was up to 1.5 eV too narrow. We have tested no fluoride, whose gap may be several eV too narrow."], "caution": "Some of these results are doubtful; see the notes after them.", "values": {"magnetic_order": "ferromagnetic", "kind_of_order_is_decided_in_this_method": false, "net_moment_μB_per_formula_unit": 5.0, "magnetisation_T": 0.5, "site_moments_μB": {"Mn": 4.22, "F2": 0.03}, "list_of_orders": [{"order": "spins opposed in 2/3 of the Mn–Mn pairs at 5.35 Å and 2/3 at 5.62 Å", "energy_meV_per_magnetic_atom": -0.3}, {"order": "spins opposed in none of the Mn–Mn pairs at 5.35 Å and all at 5.62 Å", "energy_meV_per_magnetic_atom": -0.2}, {"order": "spins opposed in 2/3 of the Mn–Mn pairs at 5.35 Å and 1/3 at 5.62 Å", "energy_meV_per_magnetic_atom": -0.2}, {"order": "parallel spins", "energy_meV_per_magnetic_atom": 0}]}, "structure": {"cell": {"a": 5.349, "c": 14.078}, "sites": [["Zn", "3a", 0, 0, 0], ["Zn", "3a", 0, 0, 0.2011], ["Mn", "3a", 0, 0, 0.5043], ["F", "9b", 0.0091, 0.3403, 0.5936], ["F", "9b", 0.0344, 0.6314, 0.7667]], "relaxed_in": "r²SCAN+U (U = 1.7 eV on Mn)", "starting_structure": "a calculated one from the Alexandria database"}, "ground_state": {"method": "r²SCAN+U", "program": "dft", "energy_above_hull_meV_per_atom": 69}, "notes_on_the_results": {"notes": ["By their coarse meshes of k-points, the list's energies can be several meV off.", "The lowest orders that were compared lie within 1 meV per magnetic atom of each other, so in this method the crystal would order only below about 10 K, if at all, unless other pairs of spins couple more strongly.", "The magnetic order is undecided, since the lowest states are too close to rank with confidence. One of them has opposed spins and no net moment, and the values are for another.", "No state is clearly lower than this one, of those found from four collinear starts. The list's distances and energies, per Mn, are from rougher runs with fewer k-points, on the structure relaxed from parallel spins. With the full k-points, and relaxed only where that promised a gain, the best other state lies 0.3 meV per Mn lower. That is so slight that parallel spins are shown by convention. The gap depends on the order: in r²SCAN+U and on the same k-points, another state, with opposed spins and no net moment, has a gap that is 0.17 eV wider. In the rougher runs, an opposed order at −0.2 meV per Mn has a gap in r²SCAN+U that is 0.25 eV wider than parallel spins'."]}}